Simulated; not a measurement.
{"formula": "Li2CaLuF8", "space_group": "I-4", "property": "relaxed structure and formation energy", "method": {"name": "r²SCAN", "program": "dft", "known_error": "On oxides and halides in our tests, it missed measured formation enthalpies by 0.07 eV per atom and volumes by 1% on average. Its competing phases and elements may have used any of our builds. Put on one zero, their energies agreed within 0.13 meV per atom in nine of ten, but about one magnetic run in fifty ended in another state."}, "notes": ["A learned potential took the relaxation's first steps, and DFT finished it. No distortion of lower symmetry was looked for, except any that an order of spins or orbitals brings, so the crystal may be unstable against one.", "The hull is built from a list of measured and predicted phases of these elements, in the same method. Most of those were relaxed by a learned potential and then loosely by DFT, which in a few left the potential's cell as it was.", "The states at the Fermi level are averaged over about 0.1 eV.", "A label such as Li1 counts that element's sites, in the structure's order.", "The formation energy is relative to bcc Li, fcc Ca, hcp Lu (ferromagnetic in r²SCAN, unlike the real metal; the moments lower that metal by about 25 meV per Lu atom) and F₂ molecules.", "Our list of phases has no other structure of this formula, so none was compared.", "Without a U, r²SCAN can turn an insulating oxide or halide with moments into a metal.", "r²SCAN can give a metal moments that are too large, or that the real one lacks, and can choose the wrong order."], "caution": "Some of these results are doubtful; see the notes after them.", "structure": {"cell": {"a": 5.129, "c": 10.734}, "sites": [["Li", "2a", 0, 0, 0], ["Li", "2c", 0, 0.5, 0.25], ["Ca", "2b", 0, 0, 0.5], ["Lu", "2d", 0, 0.5, 0.75], ["F", "8g", 0.1498, 0.2781, 0.913], ["F", "8g", 0.1711, 0.7799, 0.3263]], "relaxed_in": "r²SCAN", "before_relaxation": {"source": "a calculated one from the Alexandria database", "space_group": "I-4", "cell": {"a": 5.29, "c": 10.601}, "sites": [["Li", "2a", 0, 0, 0], ["Li", "2c", 0, 0.5, 0.25], ["Ca", "2b", 0, 0, 0.5], ["Lu", "2d", 0, 0.5, 0.75], ["F", "8g", 0.153, 0.2824, 0.9145], ["F", "8g", 0.1784, 0.7792, 0.3246]]}}, "values": {"formation_energy_eV_per_atom": -3.53, "energy_above_hull_meV_per_atom": 67, "cohesive_energy_eV_per_atom": 4.91, "band_gap_eV": 0.0, "states_at_fermi_level_per_eV_per_atom": 0.78, "unenhanced_sommerfeld_coefficient_mJ_per_K2_per_mol_of_atoms": 1.83, "density_g_per_cm3": 4.48, "volume_Å3_per_atom": 11.77, "magnetic_order": "ferromagnetic", "kind_of_order_is_decided_in_this_method": false, "net_moment_μB_per_formula_unit": 1.0, "dimensions_of_bonding": 3, "is_polar": false, "nearest_neighbours_Å": {"Li–F": 1.87, "Lu–F": 2.19, "Ca–F": 2.32}, "neighbours": {"Li1": "4 F at 1.87 Å [LiF₄ tetrahedron, angles 104 to 120°]", "Li2": "4 F at 1.87 Å [LiF₄, with angles of 101 and 128°]", "Ca": "8 F (4 at 2.32 and 4 at 2.35 Å) [CaF₈ triangular dodecahedron]", "Lu": "8 F (4 at 2.19 and 4 at 2.22 Å) [LuF₈ triangular dodecahedron]", "F1": "1 Li at 1.87 Å, 1 Lu at 2.22 Å and 1 Ca at 2.32 Å", "F2": "1 Li at 1.87 Å, 1 Lu at 2.19 Å and 1 Ca at 2.35 Å"}, "shortest_distances_of_other_pairs_Å": {"Li–Ca": 3.63, "Li–Lu": 3.63, "Li–Li": 3.71, "Ca–Lu": 3.71}, "lowest_mixture_of_other_formulas": [{"formula": "LiLuF4", "space_group": "C2/c", "share_of_atoms": 0.5, "formation_energy_eV_per_atom": -4.008, "structure_is_from": "the Materials Project"}, {"formula": "CaF2", "space_group": "Fm-3m", "share_of_atoms": 0.25, "formation_energy_eV_per_atom": -4.245, "structure_is_from": "the Materials Project"}, {"formula": "LiF", "space_group": "Fm-3m", "share_of_atoms": 0.167, "formation_energy_eV_per_atom": -3.171, "structure_is_from": "the Materials Project"}, {"formula": "F2", "space_group": "C2/c", "share_of_atoms": 0.083, "formation_energy_eV_per_atom": -0.048, "structure_is_from": "the Materials Project"}], "energy_above_that_mixture_meV_per_atom": 67}, "notes_on_the_results": {"notes": ["A rougher run with slight opposed spins ended close enough in energy to parallel spins that those may not be the lowest, so the kind of order isn't decided.", "Through its 4 F, each Li shares corners with 4 Ca and 4 Lu. Through its 8 F, Ca shares edges with 4 Lu, and corners with 8 Li. Through its 8 F, Lu shares edges with 4 Ca, and corners with 8 Li.", "Its Fermi level lies about 0.1 eV below a gap of about 8.7 eV, with 1 hole between them for every 12 atoms."]}, "run_times": {"relaxation_and_ground_state": ["The learned potential PET-MAD, first guess at the structure, which DFT may not use (12 atoms): 10 s on 4 vCPUs (Intel Xeon).", "r²SCAN single point, 6 runs (12 atoms): from 13 s (200 k-points, light settings) to 35 s (256 k-points, spin-polarised, light settings) on 4 vCPUs (Intel Xeon), summing to 2.5 min.", "r²SCAN single point, 4 runs (spin-polarised): from 14 s (24 atoms, 100 k-points, light settings) to 60 s (24 atoms, 128 k-points, light settings) on 16 vCPUs (Intel Xeon), summing to 2.3 min.", "r²SCAN relaxation (12 atoms, 256 k-points, spin-polarised, 6 steps): 27 s on 16 vCPUs (Intel Xeon).", "r²SCAN single point with band energies, 2 runs (12 atoms, 600 k-points, spin-polarised): 26 s (bands at 13 k-points) and 73 s (bands at 231 k-points) on 16 vCPUs (Intel Xeon).", "Together these used 81 vCPU-minutes."]}}